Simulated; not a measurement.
{"formula": "Y3RuO7", "space_group": "Amm2", "property": "band gap and magnetic moments under pressure", "method": {"name": "r²SCAN, from cells of slightly less and more volume with the shape and atoms relaxed, at 0 K", "program": "dft", "known_error": "In our tests of r²SCAN on nine mostly stiff crystals without moments, the gap's dE/d ln V was on average 1.0 eV from the measured one and its dE/dP 7 meV per GPa, though a soft crystal's error per GPa can be many times that, and those tests say nothing of a magnet's slopes."}, "notes": ["The remaining notes are on the crystal's structure and ground state.", "r²SCAN can choose the wrong magnetic order, or give one to a crystal that really has none."], "caution": "Some of these results are doubtful; see the notes after them.", "values": {"gap_slope_with_pressure_meV_per_GPa": -3.2, "gap_slope_with_log_volume_eV": 0.38, "least_direct_gap_slope_with_log_volume_eV": -0.36, "log_moment_slope_with_log_volume": -0.03, "hydrostatic_bulk_modulus_GPa": 121}, "structure": {"cell": {"a": 7.319, "b": 10.437, "c": 7.344}, "sites": [["Y", "4c", 0.2477, 0, 0], ["Y", "4d", 0, 0.2228, 0.3244], ["Y", "4e", 0.5, 0.2297, 0.7377], ["Ru", "4c", 0.2514, 0, 0.5339], ["O", "2a", 0, 0, 0.4536], ["O", "2b", 0.5, 0, 0.6233], ["O", "4d", 0, 0.1344, 0.0525], ["O", "4e", 0.5, 0.1326, 0.0079], ["O", "8f", 0.2139, 0.1274, 0.7287], ["O", "8f", 0.289, 0.1305, 0.3552]], "relaxed_in": "r²SCAN", "starting_structure": "a guess, made by putting other elements into another crystal's structure, and relaxing or resizing it with learned potentials"}, "ground_state": {"method": "r²SCAN", "program": "dft", "energy_above_hull_meV_per_atom": 0, "band_gap_eV": 1.05, "magnetic_order": "antiferromagnetic"}, "notes_on_the_results": {"notes": ["With 2% less and more volume (steps of 0.02 in ln V), and the shape and atoms relaxed, in the same magnetic order, the pressure changes by +2.44 and −2.40 GPa, which is a bulk modulus of 121 GPa. Each 1% of volume changes a by 0.17%, b by 0.11% and c by 0.72%.", "The r²SCAN gap changes by −7 meV when squeezed and by +9 meV when stretched, so dE/d ln V is 0.38 eV and dE/dP is −3.2 meV per GPa.", "The least direct gap changes by +9 meV when squeezed and by −6 meV when stretched, so its dE/d ln V is −0.36 eV and its dE/dP is 3.0 meV per GPa.", "The integral of the spin density's size, which is 0.26 μB per atom, changes by +0.01% when squeezed and by −0.10% when stretched, so d ln m/d ln V is −0.03.", "A slope of under 1 eV in the volume is within the method's error, so even its sign is unsure.", "The remaining notes are on the crystal's structure and ground state.", "The crystal's relaxation began in space group Cmcm with 22 atoms in the primitive cell, and didn't keep that symmetry.", "The pattern of the opposed spins is in doubt, since the order that was lowest in rougher runs seems to lack a change of structure by which the ground state gained.", "Without a U, the gap in r²SCAN of a compound with moments on an open d shell can be several times too narrow.", "The ground state leaves out spin–orbit coupling, which is strong on Ru, and can change or remove the moments, and with them the order and any gap."]}, "run_times": {"this_property": ["r²SCAN relaxation in a fixed cell, 9 runs (44 atoms, 75 k-points, spin-polarised): from 3.6 min (3 steps) to 7.4 min (6 steps) on 16 vCPUs (AMD EPYC), summing to 48 min.", "r²SCAN single point, 3 runs (22 atoms, spin-polarised): from 35 s (128 k-points) to 39 s (144 k-points) on 16 vCPUs (AMD EPYC), summing to 1.8 min.", "r²SCAN single point with band energies, 3 runs (22 atoms, spin-polarised): from 46 s to 65 s (both of those: 144 k-points, bands at 68 k-points) on 16 vCPUs (AMD EPYC), summing to 2.9 min.", "Together these used 14 vCPU-hours."]}}